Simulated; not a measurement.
{"formula": "Sr4ScIn5", "space_group": "P4/mmm", "property": "orbital make-up of the electronic states", "method": {"name": "r²SCAN, with Löwdin's projections of the states", "program": "our DFT code", "known_error": "In our tests on 61 crystals, our DFT code and VASP agreed within 0.05 eV on a centre and 1 point on a share nine times in ten, but another choice of orbitals often changes a share by 10 to 60% of itself, and typically moves a centre by 0.1 eV, or by 0.3 for an early metal's d and 0.7 for a metal's p."}, "notes": ["Our DFT code projects the states on free atoms' orbitals, made orthogonal by Löwdin's method, and our own script averages over energy, so counts and shares are approximate.", "A shell's centre is the mean energy of the middle 80% of its filled states, over all its element's atoms, and its marks are the means around their 10% and 90% points. Its count includes its share of the bonds, so a formally empty shell has one too.", "Energies are from the Fermi level, and states are counted down to −17 eV. A shell may have gaps between its marks, so its centre is a mean and needn't be a level. Weight in a distant band can pull a mark far out, and the centre too.", "Densities of states are of both spins, and are converged to about 5%, except beside narrow peaks and in dips. Those at the Fermi level are averaged over about 0.1 eV, so beside a steep edge they take in its tail.", "The rest of the states lies in shells that aren't named, such as most elements' outer s, or in no orbital, as between the atoms. Most metals' empty p shells aren't projected on, so their neighbours' counts and shares take in part of that weight.", "The empty d shell of Sr is projected on for the shares, and not for the counts.", "The d shells of Sr and Sc are wide enough to take in part of the neighbours' states, so their weight in the filled states and at the Fermi level can be too high.", "These states are calculated without spin–orbit coupling, which would split In 5p."], "values": {"filled_shells": {"Sc 3d": {"electrons_per_atom": 1.7, "centre_eV": -1.51, "lower_mark_eV": -4.9, "upper_mark_eV": -0.2}, "In 5s": {"electrons_per_atom": 1.5, "centre_eV": -5.26, "lower_mark_eV": -6.7, "upper_mark_eV": -2.7}, "In 5p": {"electrons_per_atom": 2.6, "centre_eV": -1.47, "lower_mark_eV": -4.2, "upper_mark_eV": -0.4}}, "states_at_the_fermi_level_per_eV_per_atom": 0.52, "mean_states_per_eV_per_atom_in_ranges_from_the_fermi_level": {"−1.5 to 0 eV": 0.69, "−0.3 to 0 eV": 0.56, "0 to 0.3 eV": 0.49, "0 to 1.5 eV": 0.7}, "shares_at_the_fermi_level_percent": {"In 5p": 45, "Sr 4d": 27, "Sc 3d": 19, "In 5s": 5, "the rest": 4}, "states_at_the_fermi_level_per_eV_per_atom_of_its_element": {"Sr 4d": 0.36, "Sc 3d": 1.0, "In 5s": 0.048, "In 5p": 0.47}}, "structure": {"cell": {"a": 3.887, "c": 20.376}, "sites": [["Sr", "2g", 0, 0, 0.1848], ["Sr", "2g", 0, 0, 0.3952], ["Sc", "1a", 0, 0, 0], ["In", "1d", 0.5, 0.5, 0.5], ["In", "2h", 0.5, 0.5, 0.0759], ["In", "2h", 0.5, 0.5, 0.2912]], "relaxed_in": "r²SCAN", "starting_structure": "a calculated one from the Alexandria database"}, "ground_state": {"method": "r²SCAN", "program": "our DFT code", "energy_above_hull_meV_per_atom": 46, "magnetic_order": "none"}, "notes_on_the_results": {"notes": ["Within 1.5 eV of the Fermi level the density of states, per eV and atom and averaged over about 0.1 eV, is highest (0.99) at −1.40 eV. It stays above half of that from −1.83 to +0.03 eV, which reaches beyond those 1.5 eV. Within 1.5 eV of the Fermi level it is lowest (0.48) at +0.10 eV."]}, "run_times": {"this_property": ["Our DFT code, r²SCAN single point with density of states, 2 runs (10 atoms, 243 k-points, 1,156-point k-mesh for the density of states): 23 to 27 s each on 16 vCPUs (AMD EPYC).", "Of these, the runs added for the analysis of the shells (methods run: r²SCAN) used 6.1 vCPU-minutes.", "Of these, the runs added for the analysis of the Fermi level (methods run: r²SCAN) used 7.2 vCPU-minutes.", "A calculation may also rest on runs that weren't added for it."]}}